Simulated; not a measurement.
{"formula": "Rb3Y3HfSe8", "space_group": "R-3m", "property": "electric field gradients and quadrupole couplings", "method": {"name": "r²SCAN+rVV10", "program": "dft", "known_error": "In our tests on 74 crystals, 83 quadrupole couplings of various elements lay typically 10% from the measured ones, and within 25% four times in five, though small ones can be far off."}, "notes": ["The gradients are for atoms at rest. Vzz is the tensor's principal value of largest size. A coupling is the size of eQVzz/h, for the isotope's tabulated quadrupole moment Q (Stone, IAEA, INDC(NDS)-0833, 2021). A site's number counts its element's sites in the structure's order.", "Spin–orbit coupling is left out, which can move the gradients at and beside Hf. In our tests it moved some heavy elements' by next to nothing, and Bi's in Bi₂Se₃ by over half.", "The remaining notes are on the crystal's structure and ground state.", "The gap in r²SCAN+rVV10 is typically 20 to 30% too narrow, by our tests.", "With spin–orbit coupling a gap in r²SCAN+rVV10 is usually too narrow, so it needn't be nearer the real one than the gap without."], "structure": {"cell": {"a": 8.183, "c": 24.142}, "sites": [["Rb", "9d", 0.5, 0, 0.5], ["Y", "9e", 0.5, 0, 0], ["Hf", "3a", 0, 0, 0], ["Se", "6c", 0, 0, 0.2675], ["Se", "18h", 0.1581, 0.8419, 0.0633]], "relaxed_in": "r²SCAN+rVV10", "starting_structure": "a calculated one from the Alexandria database"}, "values": {"sites": {"Rb": {"Vzz_1e21_V_per_m2": -5.78, "asymmetry": 0.35, "Vzz_axis": "along c", "isotope": "87Rb", "quadrupole_coupling_size_MHz": 18.7, "highest_NQR_line_MHz": 9.51}, "Y": {"Vzz_1e21_V_per_m2": 1.88, "asymmetry": 0.37}, "Hf": {"Vzz_1e21_V_per_m2": 0.59, "asymmetry": 0.0, "isotope": "177Hf", "quadrupole_coupling_size_MHz": 48.5, "highest_NQR_line_MHz": 10.4}, "Se1": {"Vzz_1e21_V_per_m2": 1.82, "asymmetry": 0.0}, "Se2": {"Vzz_1e21_V_per_m2": 4.62, "asymmetry": 0.23}}}, "ground_state": {"method": "r²SCAN+rVV10", "program": "dft", "energy_above_hull_meV_per_atom": 7, "magnetic_order": "none"}, "run_times": {"this_property": ["r²SCAN+rVV10 single point with electric field gradients (15 atoms, 108 k-points): 52 s on 4 vCPUs (Intel Xeon)."]}}